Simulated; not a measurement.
{"fragment": "Al(N(CH3)2)2(EtCp)", "formula": "AlC11H21N2", "abbreviations": {"EtCp": "ethylcyclopentadienyl, C7H9"}, "face": "RuAl(110)", "about": "Part of a network of reactions for the thermal atomic layer deposition of RuAl on itself. The slab was cut from the crystal at rev-vdW-DF2's lattice (a = 2.993 Å), and is 6.3 Å thick, with its lowest 50% of atoms held and Al and Ru outermost. In rev-vdW-DF2 its surface energy is 42% above that of the lowest face that was tried, (100), at chemical potentials midway between those of the film's equilibria with its two neighbouring solids. In rev-vdW-DF2's tests of this slab with Cl, CO and an adatom, a finer k-mesh than the energies' moved an energy of adsorption by up to 0.007 eV (0.4%), a wider cell (where the site was the same) by 0.01 eV (0.6%), and more held layers by 0.05 eV (2.7%), where the percentages are of those energies' mean size. The clean slab has no moment in rev-vdW-DF2, but r²SCAN+rVV10 has a magnetic state that is 1 meV an atom lower, which isn't used.", "method": "Plane-wave PAW DFT. rev-vdW-DF2 made the structures and vibrations, from starts that learned potentials proposed, and r²SCAN+rVV10, optB88-vdW and RPBE are single points on those structures. optB88-vdW is close kin to rev-vdW-DF2, so their agreement shows little, and RPBE has no dispersion, so it binds large fragments too weakly. A star marks what is adsorbed. Each fragment is alone in its cell on a clean face, where a film that grows is crowded and rough. Energies are electronic, with no zero-point energy unless they say so. The slab is Al56Ru56, with its lowest 56 atoms held, in a cell of 1.77 nm² by 25 Å, with a dipole correction. Its k-mesh is 2×2 shifted for structures and 3×3 shifted for energies, which are extrapolated from a Gaussian smearing of 0.2 eV. Each energy had a search for lower electronic states. rev-vdW-DF2's also tested for a magnet, and the other methods have spin only where it found one. Free molecules and solids were relaxed in rev-vdW-DF2 too, in cells and meshes of their own, and each method has one cutoff for them and the slab. Atoms count as bonded within 1.22 times the sum of their covalent radii plus 0.1 Å, and hollows of different stacking aren't told apart. Wavenumbers are with the slab held still, so by the reduced mass the stretch of a bond to one of its atoms is too low, by up to about half where that atom is much the lighter.", "search": "The learned potential PET-MAD relaxed 112 starts, which were made by docking it at random sites. It then tried 96 changes to the lowest. Another learned potential relaxed 144 more starts. DFT relaxed 4 of the proposed structures.", "known_errors": ["Against 9 binding energies of H, O and small molecules on Ru, Rh and Ir, derived from measurements, the mean absolute error was 0.33 eV (29% of the mean size) in rev-vdW-DF2, 0.49 (43%) in r²SCAN+rVV10, 0.33 (29%) in optB88-vdW and 0.29 (25%) in RPBE. In rev-vdW-DF2, all of them were too strong. RPBE's error is mostly that of NH₃ and two alkanes, which it binds too weakly or not at all. In rev-vdW-DF2, 7 differences between them of over 0.2 eV (0.61 on average) were 25% off, and 100% had the right sign. So rev-vdW-DF2 missed our pass mark (0.2 eV and 25%, with differences under 50% off and 85% right in sign). Trends between faces are barely tested. No measured case had a halogen, a precursor or a large ligand, or was on Mo or a compound.", "In all 26 whole reactions that were checked against tabulated enthalpies (of metal halides, carbonyls and RuO₄), all four methods put the way from the gaseous precursor to the film too far uphill, by a mean 1.6 to 1.9 eV a molecule (47% to 57% of the mean size). Their spread doesn't show this error, and how it's shared among the steps is unknown.", "A random 75 early fragments were searched again, about three times as hard and from another seed. In rev-vdW-DF2 that found a state over 0.1 eV lower (3% of a mean formation energy) in 6 of them, by at most 0.8 eV. The larger ones among them had had about 50 to 65 starts on PET-MAD, where later ones have 112."], "first_starts_that_became_something_else_on_PET-MAD": {"Al(cyclo[C(CH2CH3)CCHCHCH])(N(CH3)2)2* + H*": 2, "Al(cyclo[C(CH2CH3)CHCCHCH])(N(CH3)2)2* + H*": 1, "Al(cyclo[C(CH2CH3)CCCHCH])(N(CH3)2)2* + 2 H*": 1, "Al(cyclo[C(CHCH3)CHCHCHCH])(N(CH3)2)2* + H*": 1, "others": 1}, "adsorption_energy_eV": {"reaction": "Al(N(CH3)2)2(EtCp)(g) → Al(N(CH3)2)2(EtCp)*", "rev-vdW-DF2": -4.19, "r²SCAN+rVV10": -4.58, "optB88-vdW": -4.02, "RPBE": -1.11, "range": "3.47 eV, 100% of their mean size (0.56 eV without RPBE)", "signs": "agree"}, "formation_energy_eV": {"reaction": "Al(solid) + 11 CH4(g) + 2 NH3(g) → Al(N(CH3)2)2(EtCp)* + 14.5 H2(g)", "rev-vdW-DF2": 6.13, "r²SCAN+rVV10": 7.12, "optB88-vdW": 5.97, "RPBE": 11.37, "range": "5.40 eV, 71% of their mean size (1.15 eV without RPBE)", "signs": "agree"}, "desorption": {"about": "Whole, by detailed balance with an ideal gas, assuming that every collision sticks with no barrier, on 15 sites a nm². It may react sooner. The adsorbate's atoms vibrate harmonically on a rigid slab, with imaginary modes and those under 50 cm⁻¹ raised to that, which understates the entropy of what is loosely bound.", "°C": [200, 300, 400], "rev-vdW-DF2_zero_point_change_on_adsorbing_eV": -0.0, "free_energy_of_adsorption_at_10_Pa_eV": {"rev-vdW-DF2": [-2.39, -2.0, -1.62], "r²SCAN+rVV10": [-2.78, -2.39, -2.01], "optB88-vdW": [-2.22, -1.83, -1.45]}, "log10_rate_constant_per_s": {"rev-vdW-DF2": [-21.7, -13.9, -8.4], "r²SCAN+rVV10": [-25.8, -17.3, -11.4], "optB88-vdW": [-19.9, -12.4, -7.2], "range": [5.9, 4.9, 4.2]}, "unbound_at_this_structure_or_too_weakly_bound_for_a_rate_in": ["RPBE"]}, "in_rev-vdW-DF2": {"bonded": "Al to 1 Al and 2 Ru; C to 1 Ru (×4); N to 1 Ru (×2)", "bonds_to_the_slab_Å": {"Al1–Ru(s)": [2.61, 2.62], "Al1–Al(s)": [2.63], "C9–Ru(s)": [2.26], "C10–Ru(s)": [2.26], "C12–Ru(s)": [2.22], "C16–Ru(s)": [2.21], "N22–Ru(s)": [2.28], "N31–Ru(s)": [2.29]}, "own_bonds_Å": {"C2–C6": 1.52, "C6–C9": 1.52, "C9–C10": 1.5, "C10–C12": 1.44, "Al1–C14": 2.05, "C12–C14": 1.53, "C9–C16": 1.45, "C14–C16": 1.53, "Al1–N22": 1.9, "C18–N22": 1.47, "N22–C23": 1.47, "Al1–N31": 1.91, "C27–N31": 1.47, "N31–C32": 1.47}, "bader_charge_e": "not given, as its basins were doubtful", "work_function_eV": {"clean": 4.91, "with_it": 3.92}, "d_band_centre_of_the_bonded_atoms_when_clean_eV": -0.83, "largest_move_of_a_slab_atom_Å": 0.22, "wavenumbers_cm-1": "74 82 96 119 128 145 148 164 169 183 196 215 218 233 242 254 262 275 285 291 305 335 345 348 375 383 410 424 427 452 536 547 576 592 649 731 743 787 807 876 888 914 920 924 949 953 997 1006 1010 1022 1040 1050 1070 1073 1099 1106 1110 1120 1122 1144 1191 1201 1202 1235 1249 1286 1290 1314 1340 1364 1378 1381 1400 1404 1406 1407 1417 1419 1421 1425 1426 1438 1440 1451 2560 2750 2843 2849 2861 2862 2869 2893 2896 2910 2919 2939 2961 3011 3015 3037 3043 3048 3057 3064 3075", "poses_and_their_eV_above_it_on_the_structures_mesh": [["Al to 1 Al and 2 Ru; C to 1 Ru (×4); N to 1 Ru (×2)", 0.0], ["Al to 1 Al and 2 Ru; C to 1 Ru (×4); N to 1 Ru (×2)", 0.06], ["Al to 1 Al and 2 Ru; C to 1 Ru (×4); C to 1 Al and 1 Ru; N to 1 Ru", 0.4]], "structure_Å": "Al1 0.00 0.00 2.12; C2 -2.86 6.24 2.86; H3 -2.69 6.84 1.92; H4 -3.88 5.82 2.84; H5 -2.81 6.98 3.67; C6 -1.78 5.19 3.03; H7 -0.78 5.66 2.95; H8 -1.85 4.81 4.07; C9 -1.80 3.94 2.15; C10 -3.02 3.08 2.11; H11 -3.97 3.45 2.51; C12 -2.63 1.70 2.25; H13 -3.32 1.02 2.74; C14 -1.14 1.63 2.61; H15 -1.10 1.59 3.73; C16 -0.67 3.04 2.22; H17 0.23 3.42 2.72; C18 -2.20 -1.68 3.02; H19 -2.79 -0.82 2.69; H20 -2.75 -2.60 2.71; H21 -2.15 -1.67 4.13; N22 -0.85 -1.67 2.44; C23 -0.14 -2.82 3.03; H24 0.85 -2.95 2.58; H25 -0.70 -3.75 2.85; H26 -0.03 -2.69 4.12; C27 2.68 -0.88 3.02; H28 2.47 -1.85 2.56; H29 2.51 -0.96 4.11; H30 3.76 -0.68 2.86; N31 1.86 0.20 2.44; C32 2.35 1.45 3.05; H33 1.76 2.31 2.72; H34 2.31 1.39 4.16; H35 3.41 1.63 2.76; Al(s) -0.80 1.17 -0.10; Ru(s) 1.73 0.28 0.16; Ru(s) -0.84 -1.52 0.16; Ru(s) -0.78 3.77 0.14; Ru(s) -3.24 2.00 0.14"}, "notes_on_the_results": {"doubts": ["It has a ring that lies on the slab, and holds its Al by only one carbon, so it's well on the way to splitting."]}, "run_times": ["a search for a fragment's poses with the learned potential PET-MAD (147 atoms): 1,371 s on 16 vCPUs (AMD EPYC).", "relaxations with a learned potential, and not DFT (147 atoms): 18 s on one shared H100.", "rev-vdW-DF2 relaxation of a slab, 5 runs (112 to 147 atoms): 59 to 429 s each on 16 vCPUs (Intel Xeon).", "rev-vdW-DF2 single point on a slab, with a search for lower electronic states, 3 runs (112 to 147 atoms): 43 to 1,091 s each on 16 vCPUs (AMD EPYC, Intel Xeon).", "r²SCAN+rVV10 single point on a slab, with a search for lower electronic states, 2 runs (112 to 147 atoms): 177 to 495 s each on 16 vCPUs (AMD EPYC).", "optB88-vdW single point on a slab, with a search for lower electronic states, 2 runs (112 to 147 atoms): 193 to 302 s each on 16 vCPUs (Intel Xeon).", "RPBE single point on a slab, with a search for lower electronic states, 2 runs (112 to 147 atoms): 69 to 133 s each on 16 vCPUs (AMD EPYC, Intel Xeon).", "rev-vdW-DF2 force constants of an adsorbate by finite differences in the DFT code, 6 runs (147 atoms): 922 to 1,599 s each on 16 vCPUs (AMD EPYC, Intel Xeon)."]}